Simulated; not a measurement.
{"formula": "ZrNbO4", "space_group": "I4_1md", "property": "dielectric response", "method": {"name": "PBEsol+U (U = 3.5 eV on Nb) perturbation theory, at 0 K, in its magnetic order", "program": "dft", "known_error": "In our tests of PBEsol on magnetic insulators, nearly all with a U, the electronic permittivity was typically 17% above the measured one (17 crystals, whose mean errors ran from 5 to 40%), and the static one typically 15% off, mostly too high, and at worst by about 43% (19, many measured at room temperature), but no tested crystal had a moment on a 4d or 5d metal."}, "notes": ["HSE06, or a U, can also open a gap in a crystal that is really a metal, and an insulator's response then doesn't apply to it.", "The indices and the reflectance, at normal incidence, hold well below the gap and above the vibrations, and the polarisability is by Clausius and Mossotti's relation. A single permittivity is a mean over directions, and the single index and the reflectance follow from the mean electronic permittivity. The principal indices are listed lowest first, and the birefringence is their spread.", "Tensors have x along a and y in the plane of a and b, and a Born tensor is that of the atom at its site's listed position, with a row for each direction of the field. An element's sites are numbered in the structure's order.", "The listed frequencies are harmonic, at Γ and transverse, with each degenerate set given once. Stability away from Γ wasn't calculated.", "The static permittivity is for a cell that keeps its shape, so it leaves out any part from a piezoelectric strain.", "The remaining notes are on the crystal's structure and ground state.", "Without a U, r²SCAN can turn an insulating oxide or halide with moments into a metal.", "r²SCAN can give a metal moments that are too large, or that the real one lacks, and can choose the wrong order."], "caution": "Some of these results are doubtful; see the notes after them.", "values": {"static_permittivity": 41.6, "electronic_permittivity": 5.6, "ionic_permittivity": 36.0, "refractive_index": 2.37, "principal_refractive_indices": [2.342, 2.342, 2.414], "birefringence": 0.071, "reflectance_below_the_gap": 0.165, "electronic_polarisability_Å3_per_formula_unit": 10.7, "static_permittivity_tensor": [[45.4, 0, 0], [0, 45.4, 0], [0, 0, 34.1]], "electronic_permittivity_tensor": [[5.49, 0, 0], [0, 5.49, 0], [0, 0, 5.83]], "born_charges_e": [{"site": "Zr", "mean": 6.18, "tensor": [[5.13, 0, 0], [0, 6.53, 0], [0, 0, 6.87]]}, {"site": "Nb", "mean": 5.57, "tensor": [[4.42, 0, 0], [0, 7.22, 0], [0, 0, 5.06]]}, {"site": "O1", "mean": -2.97, "tensor": [[-1.29, 0, 0], [0, -4.81, 0.1], [0, -0.23, -2.81]]}, {"site": "O2", "mean": -2.9, "tensor": [[-1.31, 0, 0], [0, -4.25, 0.01], [0, 0.18, -3.15]]}], "infrared_active_frequencies_cm-1": [96, 179, 190, 218, 259, 300, 301, 395, 441, 455, 457, 502, 564, 656], "permittivity_that_each_adds": [5.16, 15.1, 0.87, 0.37, 8.94, 0.28, 0.7, 0.01, 0.17, 4.04, 0.0, 0.33, 0.01, 0.01], "other_optical_frequencies_cm-1": [111, 119, 220, 222, 299, 356, 399, 432, 669, 775], "highest_polar_longitudinal_frequency_cm-1": 763}, "structure": {"cell": {"a": 6.839, "c": 6.364}, "sites": [["Zr", "4a", 0, 0, 0], ["Nb", "4a", 0, 0, 0.4985], ["O", "8b", 0, 0.2996, 0.5155], ["O", "8b", 0, 0.305, 0.0009]], "relaxed_in": "r²SCAN", "starting_structure": "a calculated one from the Alexandria database"}, "ground_state": {"method": "r²SCAN", "program": "dft", "energy_above_hull_meV_per_atom": 95, "magnetic_order": "ferromagnetic"}, "notes_on_the_results": {"notes": ["In r²SCAN the gap is under 0.3 eV, so the crystal was relaxed again in PBEsol+U, with a U of 3.5 eV on Nb. These results are for that crystal, and the structure that is given is the one from which it began. The new cell is the same size, and its gap on the k-mesh is 1.19 eV.", "The least direct gap is only 1.28 eV in PBEsol+U, whose gaps are usually too narrow, so the electronic permittivity and the figures that follow from it may be too large. In our tests r²SCAN's ε∞ was 7% above measurement in GaAs, but 29% in Cu₂O, whose band edge has d states.", "Of the 36.0 that the ions add to the mean permittivity, 15.1 comes from the vibration at 179 cm⁻¹ (kinetic energy 81% O and 14% Zr), 8.94 from that at 259 cm⁻¹ (70% O and 28% Zr) and 5.16 from that at 96 cm⁻¹ (41% Zr, 34% O and 26% Nb). The polar vibrations' mean frequency, weighted by what each adds and taken over inverse squares, is 171 cm⁻¹.", "The lowest optical vibration's kinetic energy is 41% Zr, 34% O and 26% Nb, and the highest one's 100% O.", "The crystal has no gap in r²SCAN, and a separate run found one of 0.84 eV in HSE06.", "With so narrow a gap the electronic permittivity can be far off.", "The remaining notes are on the crystal's structure and ground state.", "Another structure of this formula, one from the Materials Project in space group C2/c, lies 15 meV per atom below the crystal."]}, "run_times": {"this_property": ["PBEsol+U single point, 5 runs (12 atoms, spin-polarised): from 8 s (32 k-points, light settings) to 23 s (256 k-points) on 4 vCPUs (AMD EPYC), summing to 62 s.", "PBEsol+U search for the lowest filling of the orbitals, 2 runs (12 atoms, 3×3×3 k-mesh, spin-polarised, light settings): 5 to 43 s each on 4 vCPUs (AMD EPYC).", "PBEsol+U relaxation (12 atoms, 5×5×5 k-mesh, spin-polarised, 7 steps): 28 s on 4 vCPUs (AMD EPYC).", "PBEsol+U single point with band energies, 3 runs (12 atoms, 256 k-points, spin-polarised): from 28 s (bands at 40 k-points) to 44 s (bands at 61 k-points) on 4 vCPUs (AMD EPYC), summing to 1.8 min.", "PBEsol+U DFPT Γ-point phonons, permittivity and Born charges with their ground state (12 atoms, 192 k-points, 384-point k-mesh for the field's response in a reduced basis, 640-point k-mesh for the sum of the electric susceptibility, spin-polarised): 7.0 min on 16 vCPUs (AMD EPYC).", "Together these used 2.2 vCPU-hours."]}}